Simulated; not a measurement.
{"formula": "MnSe", "space_group": "F-43m", "property": "effective masses", "method": {"name": "r²SCAN without spin–orbit coupling or phonons, as the bare bands' conductivity masses, averaged over each edge's carriers at 300 K", "program": "The DFT code and BoltzTraP2 26.3.1", "known_error": "We have no test on magnets or on bands as narrow as its holes', whose masses depend strongly on the functional, and whose real carriers often hop as small polarons."}, "notes": ["The distance to the next band is the least at one k-point, among the states within 0.1 eV of the edge.", "The masses are averaged over magnetic domains.", "The moments are held in their order, which a real crystal may have lost at 300 K. Another order, even of nearly the same energy, can halve or double a heavy mass.", "The magnetic cell is 4 times as large as the crystal's primitive cell. That folds the bands, so the next band can be the same one, brought from another wavevector.", "The remaining notes are on the crystal's structure and ground state.", "r²SCAN can choose the wrong magnetic order, or give one to a crystal that really has none."], "caution": "Some of these results are doubtful; see the notes after them.", "structure": {"cell": {"a": 5.841}, "sites": [["Mn", "4a", 0, 0, 0], ["Se", "4c", 0.25, 0.25, 0.25]], "relaxed_in": "r²SCAN", "starting_structure": "a measured one from the Crystallography Open Database"}, "values": {"electron_mass_mₑ": 1.3, "electron_density_of_states_mass_mₑ": 1.2, "effective_density_of_conduction_states_at_300_K_per_cm3": 3.5e+19, "distance_to_the_next_conduction_band_of_its_spin_eV": 0.45, "hole_mass_mₑ": 4.3, "hole_density_of_states_mass_mₑ": 9.2, "effective_density_of_valence_states_at_300_K_per_cm3": 7e+20, "distance_to_the_next_valence_band_of_its_spin_eV": 0.0}, "ground_state": {"method": "r²SCAN", "program": "dft", "energy_above_hull_meV_per_atom": 0, "magnetic_order": "antiferromagnetic"}, "notes_on_the_results": {"notes": ["HSE06 puts a band edge in another valley, so the masses may differ from these.", "The remaining notes are on the crystal's structure and ground state.", "In its magnetic order, a distortion strains the crystal by up to 0.4%, which is averaged out in the structure that is given.", "Without a U, the gap in r²SCAN of a compound with moments on an open d shell can be several times too narrow."]}, "run_times": {"this_property": ["r²SCAN single point with band energies, 2 runs (8 atoms, 256 k-points, spin-polarised): 20 s (bands at 1 k-point) and 25 s (bands at 30 k-points) on 4 vCPUs (AMD EPYC).", "r²SCAN single point with band energies, 4 runs (8 atoms, 256 k-points, spin-polarised): from 26 s (bands at 182 k-points) to 39 s (bands at 320 k-points) on 16 vCPUs (AMD EPYC), summing to 2.3 min.", "BoltzTraP2, band interpolation and Boltzmann transport (8 atoms, 12 bands, 431 irreducible k-points): 7 s on 4 vCPUs (Intel Xeon).", "Together these used 40 vCPU-minutes."]}}